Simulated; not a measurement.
{"formula": "CePdAl3", "space_group": "I4mm", "property": "barrier to an atom's migration", "of": {"atom": "Al", "mechanism": "interstitial", "path": "the easiest"}, "method": {"name": "a search for hops in the learned potential PET-OMat, which gave no path to be calculated in r²SCAN", "program": "UPET 0.3.1 and ASE 3.30", "known_error": "For self-interstitials in our tests, plain r²SCAN was within 0.06 eV of the measured barrier in four pure metals, and 0.8 eV above it in platinum."}, "notes": ["The search ran in the learned potential PET-OMat, in a supercell of 50 atoms that repeats every 9.6 Å, with the crystal's lattice held. The interstitial and its saddles were then relaxed again in a cell of 300 atoms (19.3 Å), whose energies are given.", "Within one search, any second potential only recalculates the energies, with no atom moved, and its figures aren't given here.", "The remaining notes are on the crystal's structure and ground state.", "r²SCAN leaves the 4f electron of trivalent Ce at the Fermi level, which can make an insulator a metal. A partly filled 4f shell has several states in r²SCAN, and a calculation can end in one that is up to 0.1 eV per atom above the lowest.", "r²SCAN can give a metal moments that are too large, or that the real one lacks, and can choose the wrong order."], "caution": "Some of these results are doubtful; see the notes after them.", "values": {"barrier_eV": null}, "structure": {"cell": {"a": 4.311, "c": 10.708}, "sites": [["Ce", "2a", 0, 0, 0], ["Pd", "2a", 0, 0, 0.3574], ["Al", "2a", 0, 0, 0.5865], ["Al", "4b", 0, 0.5, 0.2415]], "relaxed_in": "r²SCAN", "starting_structure": "a calculated one from the Open Quantum Materials Database"}, "ground_state": {"method": "r²SCAN", "program": "dft", "energy_above_hull_meV_per_atom": 0, "magnetic_order": "antiferromagnetic", "kind_of_order_is_decided_in_this_method": false}, "notes_on_the_results": {"notes": ["No barrier is given, since in the learned potential PET-OMat the extra Al takes a site of Pd and pushes that atom out, which would then move on in its place.", "The interstitial can rest in several forms. The lowest turned up only along one of the paths, and is at (0.00, 0.00, 0.36), with 1 Pd at 2.48 Å and 5 Al at 2.54 to 2.76 Å (1 atom of Pd has moved 2.4 Å). Form A, which is 0.24 eV higher, is at (0.00, 0.50, 0.45), with 2 Pd at 2.41 Å, 3 Al at 2.56 to 2.63 Å and 2 Ce at 2.71 Å. Form B, which is 0.47 eV higher, is at (0.50, 0.50, 0.32), with 5 Al at 2.58 to 2.61 Å, 1 Ce at 2.69 Å and 4 Pd at 2.79 to 2.99 Å. Form C, which is 0.54 eV higher, is a pair of Al atoms 2.39 Å apart that share one Al2 site. Form D, which is 0.86 eV higher, is at (0.00, 0.00, 0.15), with 1 Pd at 2.39 Å, 8 Al at 2.62 to 2.94 Å and 1 Ce at 2.69 Å (1 atom of Ce has moved 1.1 Å).", "Energies are counted from the interstitial's lowest form. The interstitial's lowest hops are one from form B to form C, in which 2 atoms move together, by 1.18 and 1.07 Å, with its saddle at 0.57 eV; one from form A to form B, of 2.52 Å in the ac plane, at 0.90 eV; one from form A to form C, in which 2 atoms move together, by 2.35 and 1.18 Å, at 0.90 eV; one from form B to form D, of 3.50 Å along c, at 1.24 eV in the smaller cell; one from form A to form A, in which 2 atoms move together, by 2.60 and 2.58 Å, at 1.25 eV. A saddle that is given only for the smaller cell couldn't be followed into the larger. Of 36 candidate hops, 20 were followed to a saddle, and 8 of those proved to be several hops in a row. The search dropped 8 of the 36 beforehand, for lying over about 5 eV halfway or for sliding to another resting place.", "As the potential relaxes them, without DFT, the hops that it followed to a saddle cross the crystal in the ab plane at 0.57 eV, which fails a check and may be far off. That figure doesn't count as a value. Every barrier, place, length and energy here, but the perfect crystal's, comes from structures that the learned potential relaxed and DFT didn't.", "The remaining notes are on the crystal's structure and ground state.", "The magnetic order is undecided, since the lowest states are too close to rank with confidence."]}, "run_times": {"this_property": ["The learned potential PET-OMat, relaxations and nudged elastic bands for an interstitial's hops, then single points of the smaller cell in MACE-MPA-0 (51 atoms, at least 20 paths, minima and saddles relaxed again with 301 atoms): 1.7 h on 16 vCPUs (AMD EPYC)."]}}